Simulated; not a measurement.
{"material": "amorphous SiO₂/largely crystalline HfO₂ with an oxide layer of 75% V and 25% Ge", "family": "dipole layers between amorphous silica and largely crystalline hafnia", "design": {"dopant": "Ge", "codopant": "V", "share": 75}, "added_cations_1e14_per_cm2": {"Ge": 1.81, "V": 5.44}, "method": "Learned potentials made this structure. NEP89 quenched the two films, and PET-MAD relaxed them, and then, with every mass set to 25 u, melted the middle of the stack at 5000 K, held it at 3200 K for 4.5 ps, cooled it to 1400 K in 9 ps and then to 100 K, and relaxed it. r²SCAN at 500 eV (PAW, Γ point, dipole correction) then relaxed it for up to 12 steps, towards 0.12 eV/Å. Atoms tagged 0 stayed where the potentials put them, and those tagged 2 moved as one body. The undoped stacks' and crystalline oxides' values were calculated beforehand in the DFT code, with the same PAW files. A threshold shift is the vacuum step of a blank, which is the same stack with a layer of HfO₂, less this stack's.", "check_against_measurements": "This method missed its check: for six elements, differences between mean shifts were 0.32 V off, where 0.25 was allowed and predicting no change gives 0.44. That supports a large change's direction, and not its size. The other quantities are unchecked. No measured shift was compared for Ge. No measured shift was compared for V.", "limits": "There is no silicon channel, gate metal or fixed charge, and the layer was put at the interface by hand. The potentials have no explicit long-range electrostatics. PET-MAD's energies favour large dipoles more than r²SCAN's do, so it probably exaggerates differences between layers. The slab's free faces can set its gap. The melt's height is fixed by an assumed volume for each oxide, which the added thickness mostly repeats.", "note": "This is one small glass. Its step scatters from glass to glass by 0.6 to 1.2 V, depending on the layer, so only the mean of many is a prediction. A state's shares are as the DFT code divides it among the atoms, and another division would give other shares.", "zero_of_the_shifts": "The blank only adds HfO₂ to HfO₂, which should shift nothing, yet its vacuum step lies 0.26 ± 0.05 V from that of the stack with no layer, for an unknown cause. So the zero of these shifts is unsure by about that much, and those from the blank were mostly more negative than the measured ones.", "threshold_shift_of_all_cells_V": {"mean": -0.283, "standard_error": 0.065, "cells": 126, "mean_from_the_stack_with_no_layer": -0.012}, "r2SCAN": {"vacuum_step_hafnia_less_silica_eV": -1.446, "slab_gap_eV": 2.028, "highest_filled_state_shares": {"O": 0.95, "Si": 0.0, "Hf": 0.05, "Ge": 0.0, "V": 0.0}, "lowest_empty_state_shares": {"O": 0.25, "Si": 0.0, "Hf": 0.02, "Ge": 0.0, "V": 0.73}, "threshold_shift_V": -0.016, "largest_force_left_eV_per_angstrom": 0.067, "dopants": {"Ge": {"effective_coordination_number": 3.97, "oxygen_bond_angstrom": 1.74, "share_of_its_oxygens_on_Si": 0.25, "share_of_its_oxygens_on_Hf": 0.5}, "V": {"effective_coordination_number": 3.79, "oxygen_bond_angstrom": 1.726, "share_of_its_oxygens_on_Si": 0.09, "share_of_its_oxygens_on_Hf": 0.55}}, "Si_O_Si_bridges": 46, "oxygens_on_one_Si": 4, "O_O_bonds": 0}, "structure_from_the_learned_potentials": {"cell_angstrom": [10.5, 10.5, 30.0], "elements": "O Si O O O O O O O O O O O Si Si Si O O Si Si O O O O Si Si O Si Si O Si O Si O O O O Si O Si Si O O O Si O O O O O Si O O O O O O O Si O Si O Si O O Si Si Si Si O O O Hf O O Hf Hf O O O O O O O O O O O O Hf O O O Hf O Hf O O O O O O Hf O Hf O O Hf Hf Hf O O Hf O O O Hf Hf O O O O Hf O Hf Hf O Hf O Hf O Hf O O Hf Hf O O O Hf O O O Hf O O O O Ge O O O O Ge O O V O O V O O V O V O O O V O V", "tags": "011001110001000011001101111100011001001110000010100101100001111000110011111211222221112122211112112122211122112122221122112121221122211222111212111111111111111111111111111", "positions_angstrom": [[9.02, 7.674, 6.16], [7.85, 7.885, 12.137], [3.339, 7.53, 10.663], [6.569, 7.898, 8.77], [5.704, 0.952, 7.812], [3.019, 8.995, 12.768], [7.134, 6.47, 12.434], [2.508, 1.723, 9.899], [7.184, 9.766, 6.222], [5.627, 4.313, 5.594], [6.888, 3.154, 7.479], [1.204, 3.188, 11.652], [9.786, 10.264, 6.12], [10.114, 6.482, 6.498], [3.222, 9.884, 6.44], [6.782, 3.162, 5.851], [9.257, 7.781, 12.888], [7.187, 5.077, 16.862], [4.653, 4.762, 6.86], [9.652, 3.538, 6.135], [5.586, 5.964, 10.398], [1.055, 7.503, 13.634], [3.261, 10.345, 7.992], [5.778, 2.644, 9.854], [5.906, 5.56, 11.922], [2.008, 6.851, 10.038], [2.148, 9.78, 10.254], [0.137, 7.098, 12.39], [9.175, 4.836, 8.757], [6.327, 1.685, 5.36], [5.993, 0.391, 6.288], [7.082, 10.225, 10.078], [3.29, 9.059, 11.178], [0.166, 2.249, 5.993], [3.303, 5.57, 6.435], [0.062, 5.476, 12.335], [5.41, 5.811, 7.826], [2.508, 6.942, 6.852], [4.698, 9.82, 11.019], [5.516, 2.677, 11.447], [7.688, 8.882, 9.407], [2.224, 7.022, 8.445], [3.272, 8.268, 6.36], [9.987, 6.098, 8.09], [8.67, 9.215, 6.651], [1.891, 0.118, 5.819], [8.317, 7.983, 10.584], [4.352, 3.371, 7.696], [6.114, 1.276, 12.035], [10.084, 5.055, 5.688], [0.534, 0.724, 6.522], [9.844, 4.342, 10.127], [1.067, 7.062, 6.141], [2.291, 1.175, 12.68], [6.262, 3.979, 12.047], [8.748, 9.251, 8.272], [8.274, 3.358, 5.279], [9.363, 3.619, 7.718], [5.638, 2.512, 8.285], [3.938, 2.883, 11.721], [6.194, 10.266, 11.443], [4.628, 5.947, 12.83], [0.605, 4.566, 11.111], [4.597, 10.316, 5.72], [0.81, 0.624, 8.152], [6.348, 6.304, 9.026], [2.483, 2.226, 11.458], [2.352, 8.31, 14.067], [2.168, 0.381, 9.042], [7.698, 5.417, 9.021], [6.893, 9.178, 12.454], [0.747, 7.503, 10.907], [3.914, 7.779, 18.995], [7.524, 7.778, 17.362], [0.05, 6.099, 21.074], [2.038, 0.8, 24.288], [1.978, 9.765, 20.626], [1.972, 7.801, 19.727], [3.787, 7.199, 24.72], [3.787, 10.006, 24.661], [7.286, 10.008, 24.668], [7.289, 1.949, 24.719], [3.788, 4.756, 24.666], [0.712, 0.849, 20.351], [5.533, 1.168, 18.797], [4.419, 6.324, 20.196], [9.028, 4.803, 22.712], [5.725, 8.834, 19.03], [9.036, 7.524, 22.905], [9.037, 0.802, 24.291], [5.536, 10.051, 22.707], [7.251, 0.884, 20.645], [8.663, 4.051, 18.749], [5.833, 8.603, 16.6], [0.136, 9.001, 21.098], [2.038, 6.051, 24.293], [3.904, 8.549, 17.024], [1.979, 9.654, 14.974], [9.026, 10.052, 22.707], [8.861, 1.349, 18.622], [7.285, 4.759, 24.674], [5.536, 4.803, 22.712], [5.539, 0.801, 24.292], [5.9, 7.663, 14.9], [5.443, 4.788, 20.611], [2.636, 4.265, 16.403], [3.787, 1.947, 24.718], [0.288, 3.387, 23.193], [9.696, 1.31, 16.67], [2.093, 2.46, 20.573], [2.035, 4.798, 22.71], [5.041, 6.331, 17.692], [3.789, 8.637, 23.19], [2.038, 2.272, 22.901], [5.538, 7.524, 22.907], [2.035, 10.047, 22.706], [7.576, 7.767, 19.473], [9.114, 4.795, 20.639], [0.285, 10.006, 24.658], [0.288, 7.199, 24.718], [3.938, 8.874, 20.972], [0.244, 3.417, 21.02], [0.288, 8.636, 23.189], [3.471, 0.876, 20.759], [7.288, 3.392, 23.196], [9.213, 10.44, 20.478], [7.289, 7.2, 24.721], [3.788, 3.388, 23.192], [5.408, 2.797, 16.611], [7.25, 2.376, 19.268], [0.289, 1.948, 24.718], [9.036, 6.053, 24.296], [5.54, 2.274, 22.907], [7.34, 3.51, 21.009], [9.522, 8.191, 17.107], [5.538, 6.052, 24.297], [9.038, 2.276, 22.905], [0.286, 4.757, 24.664], [7.362, 6.012, 20.388], [5.352, 10.389, 20.555], [3.828, 3.553, 21.076], [2.037, 7.521, 22.903], [1.065, 8.468, 17.168], [7.287, 8.641, 23.193], [3.493, 0.796, 16.613], [9.022, 9.215, 18.927], [3.215, 7.22, 14.846], [9.569, 5.776, 16.358], [0.674, 6.685, 19.601], [1.853, 5.267, 10.325], [4.988, 4.98, 15.404], [9.202, 9.926, 16.263], [5.803, 3.927, 18.804], [4.721, 6.441, 14.492], [0.301, 1.497, 14.904], [6.083, 0.058, 16.304], [5.037, 1.24, 17.044], [8.444, 2.915, 16.148], [0.117, 3.338, 17.134], [2.164, 9.842, 17.12], [2.4, 2.835, 18.677], [7.398, 8.92, 21.059], [1.684, 4.019, 17.64], [9.591, 6.846, 18.816], [1.14, 0.467, 13.848], [1.022, 0.544, 17.301], [2.815, 9.832, 18.731], [1.495, 5.497, 18.574], [8.998, 4.336, 16.981], [0.057, 10.222, 12.978], [5.59, 4.817, 17.073]]}, "structure_after_r2SCAN": {"cell_angstrom": [10.5, 10.5, 30.0], "elements": "O Si O O O O O O O O O O O Si Si Si O O Si Si O O O O Si Si O Si Si O Si O Si O O O O Si O Si Si O O O Si O O O O O Si O O O O O O O Si O Si O Si O O Si Si Si Si O O O Hf O O Hf Hf O O O O O O O O O O O O Hf O O O Hf O Hf O O O O O O Hf O Hf O O Hf Hf Hf O O Hf O O O Hf Hf O O O O Hf O Hf Hf O Hf O Hf O Hf O O Hf Hf O O O Hf O O O Hf O O O O Ge O O O O Ge O O V O O V O O V O V O O O V O V", "tags": "011001110001000011001101111100011001001110000010100101100001111000110011111211222221112122211112112122211122112122221122112121221122211222111212111111111111111111111111111", "positions_angstrom": [[9.02, 7.674, 6.16], [7.932, 7.892, 12.13], [3.396, 7.529, 10.63], [6.569, 7.898, 8.77], [5.704, 0.952, 7.812], [3.092, 8.973, 12.746], [7.247, 6.46, 12.427], [2.532, 1.729, 9.881], [7.184, 9.766, 6.222], [5.627, 4.313, 5.594], [6.888, 3.154, 7.479], [1.239, 3.192, 11.646], [9.786, 10.264, 6.12], [10.114, 6.482, 6.498], [3.222, 9.884, 6.44], [6.782, 3.162, 5.851], [9.344, 7.826, 12.887], [7.585, 5.15, 16.852], [4.653, 4.762, 6.86], [9.652, 3.538, 6.135], [5.627, 5.974, 10.427], [1.163, 7.51, 13.693], [3.261, 10.345, 7.992], [5.817, 2.646, 9.849], [5.998, 5.562, 11.939], [2.046, 6.858, 10.04], [2.178, 9.785, 10.259], [0.231, 7.118, 12.439], [9.175, 4.836, 8.757], [6.327, 1.685, 5.36], [5.993, 0.391, 6.288], [7.115, 10.228, 10.071], [3.338, 9.056, 11.153], [0.166, 2.249, 5.993], [3.303, 5.57, 6.435], [0.127, 5.496, 12.362], [5.41, 5.811, 7.826], [2.508, 6.942, 6.852], [4.745, 9.816, 11.0], [5.559, 2.687, 11.44], [7.698, 8.874, 9.407], [2.224, 7.022, 8.445], [3.272, 8.268, 6.36], [9.987, 6.098, 8.09], [8.67, 9.215, 6.651], [1.891, 0.118, 5.819], [8.363, 7.978, 10.57], [4.352, 3.371, 7.696], [6.131, 1.276, 12.035], [10.084, 5.055, 5.688], [0.534, 0.724, 6.522], [9.858, 4.372, 10.14], [1.067, 7.062, 6.141], [2.401, 1.168, 12.633], [6.328, 3.974, 12.047], [8.748, 9.251, 8.272], [8.274, 3.358, 5.279], [9.363, 3.619, 7.718], [5.638, 2.512, 8.285], [3.98, 2.928, 11.686], [6.234, 10.268, 11.435], [4.761, 5.956, 12.904], [0.626, 4.578, 11.12], [4.597, 10.316, 5.72], [0.81, 0.624, 8.152], [6.348, 6.304, 9.026], [2.532, 2.25, 11.432], [2.488, 8.316, 14.088], [2.168, 0.381, 9.042], [7.698, 5.417, 9.021], [6.95, 9.174, 12.434], [0.827, 7.53, 10.956], [4.285, 7.89, 19.087], [7.909, 7.88, 17.431], [0.461, 6.227, 21.198], [2.424, 0.949, 24.368], [2.375, 9.912, 20.713], [2.355, 7.954, 19.837], [4.173, 7.348, 24.8], [4.173, 10.155, 24.741], [7.672, 10.157, 24.748], [7.675, 2.098, 24.799], [4.174, 4.905, 24.746], [1.109, 0.99, 20.407], [5.936, 1.271, 18.856], [4.799, 6.419, 20.24], [9.414, 4.952, 22.792], [6.085, 8.947, 19.095], [9.423, 7.673, 22.984], [9.423, 0.951, 24.371], [5.922, 10.2, 22.787], [7.647, 1.033, 20.725], [9.03, 4.19, 18.816], [6.164, 8.59, 16.657], [0.521, 9.149, 21.173], [2.424, 6.2, 24.373], [4.225, 8.609, 17.096], [2.206, 9.683, 14.99], [9.413, 10.2, 22.786], [9.271, 1.478, 18.723], [7.672, 4.908, 24.754], [5.923, 4.952, 22.791], [5.925, 0.95, 24.372], [6.106, 7.709, 14.925], [5.835, 4.905, 20.691], [3.032, 4.423, 16.497], [4.174, 2.096, 24.798], [0.675, 3.536, 23.272], [10.122, 1.431, 16.76], [2.488, 2.6, 20.66], [2.421, 4.947, 22.79], [5.511, 6.493, 17.726], [4.176, 8.785, 23.27], [2.425, 2.421, 22.981], [5.924, 7.673, 22.987], [2.421, 10.196, 22.785], [7.916, 7.903, 19.554], [9.507, 4.956, 20.716], [0.672, 10.155, 24.738], [0.675, 7.348, 24.798], [4.331, 9.004, 21.046], [0.633, 3.557, 21.093], [0.674, 8.785, 23.268], [3.869, 1.012, 20.843], [7.674, 3.541, 23.275], [9.614, 10.583, 20.55], [7.675, 7.349, 24.801], [4.175, 3.536, 23.272], [5.925, 2.856, 16.677], [7.644, 2.501, 19.332], [0.676, 2.096, 24.797], [9.422, 6.202, 24.376], [5.926, 2.423, 22.986], [7.73, 3.647, 21.074], [9.895, 8.313, 17.221], [5.925, 6.201, 24.376], [9.424, 2.424, 22.984], [0.673, 4.906, 24.744], [7.744, 6.156, 20.489], [5.761, 10.507, 20.632], [4.222, 3.693, 21.158], [2.424, 7.67, 22.983], [1.45, 8.594, 17.294], [7.673, 8.79, 23.272], [3.925, 0.872, 16.663], [9.376, 9.328, 19.024], [3.391, 7.259, 14.878], [9.974, 5.921, 16.468], [1.067, 6.826, 19.721], [1.868, 5.278, 10.327], [5.307, 5.078, 15.493], [9.615, 10.05, 16.383], [6.187, 4.074, 18.864], [4.912, 6.489, 14.549], [0.626, 1.61, 14.957], [6.478, 0.059, 16.393], [5.48, 1.299, 17.091], [8.892, 3.044, 16.22], [0.536, 3.482, 17.276], [2.571, 9.938, 17.207], [2.848, 3.006, 18.772], [7.724, 9.063, 21.133], [2.105, 4.178, 17.752], [9.971, 6.959, 18.953], [1.351, 0.495, 13.904], [1.451, 0.678, 17.359], [3.212, 9.979, 18.809], [1.914, 5.666, 18.674], [9.425, 4.459, 17.068], [0.197, 10.244, 13.137], [6.0, 4.918, 17.127]]}, "run_times": ["melt and quench of 2 cells with the learned potential PET-MAD, 64 runs (171 atoms): 2,425 to 5,981 s each on 4 vCPUs (AMD EPYC, Intel Xeon).", "r²SCAN relaxation, 128 runs (171 atoms): 120 to 1,253 s each on 16 vCPUs (AMD EPYC, Intel Xeon).", "HSE06 single point, 4 runs (171 atoms): 640 to 1,909 s each on 16 vCPUs (AMD EPYC, Intel Xeon)."]}